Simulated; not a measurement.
{"formula": "Mg14FeVO16", "space_group": "Pmmm", "property": "electronic permittivity and Born charges", "method": {"name": "HSE06 perturbation theory, with the ions held, on the structure from r²SCAN+U (U = 2.5 eV on Fe and 1 eV on V), in its magnetic order", "program": "dft", "known_error": "In our tests of HSE06 on 15 magnetic insulators, beside four in which it gave no value or didn't finish, the electronic permittivity was typically 6% from the measured one, and no crystal's mean error was much over 10%, except in two compounds of Eu, whose values were 20 and 51% too high."}, "notes": ["The indices and the reflectance, at normal incidence, hold well below the gap and above the vibrations, and the polarisability is by Clausius and Mossotti's relation. A single permittivity is a mean over directions, and the single index and the reflectance follow from the mean electronic permittivity. The principal indices are listed lowest first, and the birefringence is their spread.", "Tensors have x along a and y in the plane of a and b, and a Born tensor is that of the atom at its site's listed position, with a row for each direction of the field. An element's sites are numbered in the structure's order.", "The structure's stability wasn't tested in HSE06.", "The remaining notes are on the crystal's structure and ground state.", "In our tests on oxides, the gap in r²SCAN with a U missed measured ones by 0.5 eV on average, and was about as often too wide as too narrow.", "r²SCAN+U can choose the wrong magnetic order, or give one to a crystal that really has none."], "caution": "The crystal's structure or ground state is in some doubt; see the notes after the results.", "values": {"electronic_permittivity": 3.23, "refractive_index": 1.8, "principal_refractive_indices": [1.78, 1.799, 1.813], "birefringence": 0.033, "reflectance_below_the_gap": 0.081, "electronic_polarisability_Å3_per_formula_unit": 30.7, "electronic_permittivity_tensor": [[3.24, 0, 0], [0, 3.29, 0], [0, 0, 3.17]], "born_charges_e": [{"site": "Mg1", "mean": 2.03, "tensor": [[1.99, 0, 0], [0, 1.98, 0], [0, 0, 2.13]]}, {"site": "Mg2", "mean": 2.06, "tensor": [[2.0, 0, 0], [0, 1.99, 0], [0, 0, 2.19]]}, {"site": "Mg3", "mean": 2.03, "tensor": [[2.01, 0, 0], [0, 2.0, 0], [0, 0, 2.08]]}, {"site": "Mg4", "mean": 2.01, "tensor": [[2.07, 0, 0], [0, 2.07, 0], [0, 0, 1.9]]}, {"site": "Mg5", "mean": 2.03, "tensor": [[2.05, 0, 0], [0, 1.99, 0], [0, 0, 2.04]]}, {"site": "Mg6", "mean": 2.02, "tensor": [[2.05, 0, 0], [0, 1.96, 0], [0, 0, 2.05]]}, {"site": "Mg7", "mean": 2.02, "tensor": [[1.99, 0, 0], [0, 2.03, 0.03], [0, 0.02, 2.04]]}, {"site": "Fe", "mean": 2.22, "tensor": [[2.04, 0, 0], [0, 2.78, 0], [0, 0, 1.84]]}, {"site": "V", "mean": 1.67, "tensor": [[1.83, 0, 0], [0, 1.56, 0], [0, 0, 1.62]]}, {"site": "O1", "mean": -2.04, "tensor": [[-2.0, 0, 0], [0, -1.99, 0], [0, 0, -2.11]]}, {"site": "O2", "mean": -2.05, "tensor": [[-2.51, 0, 0], [0, -1.98, 0], [0, 0, -1.65]]}, {"site": "O3", "mean": -2.03, "tensor": [[-1.99, 0, 0], [0, -1.99, 0], [0, 0, -2.12]]}, {"site": "O4", "mean": -1.95, "tensor": [[-2.67, 0, 0], [0, -1.62, 0], [0, 0, -1.57]]}, {"site": "O5", "mean": -2.03, "tensor": [[-2.0, 0, 0], [0, -1.99, 0], [0, 0, -2.11]]}, {"site": "O6", "mean": -2.05, "tensor": [[-1.78, 0, 0], [0, -2.69, 0], [0, 0, -1.68]]}, {"site": "O7", "mean": -2.03, "tensor": [[-1.89, 0, 0], [0, -1.98, 0], [0, 0, -2.23]]}, {"site": "O8", "mean": -1.98, "tensor": [[-1.83, 0, 0], [0, -1.81, 0], [0, 0, -2.29]]}, {"site": "O9", "mean": -2.0, "tensor": [[-2.0, 0, 0], [0, -1.99, -0.01], [0, -0.01, -2.0]]}]}, "structure": {"cell": {"a": 4.234, "b": 8.413, "c": 8.465}, "sites": [["Mg", "1a", 0, 0, 0], ["Mg", "1e", 0, 0.5, 0], ["Mg", "2o", 0.5, 0.2495, 0], ["Mg", "2p", 0.5, 0.249, 0.5], ["Mg", "2s", 0.5, 0, 0.2504], ["Mg", "2t", 0.5, 0.5, 0.249], ["Mg", "4u", 0, 0.2491, 0.248], ["Fe", "1c", 0, 0, 0.5], ["V", "1g", 0, 0.5, 0.5], ["O", "1b", 0.5, 0, 0], ["O", "1d", 0.5, 0, 0.5], ["O", "1f", 0.5, 0.5, 0], ["O", "1h", 0.5, 0.5, 0.5], ["O", "2m", 0, 0.251, 0], ["O", "2n", 0, 0.2468, 0.5], ["O", "2q", 0, 0, 0.242], ["O", "2r", 0, 0.5, 0.2457], ["O", "4v", 0.5, 0.2504, 0.251]], "relaxed_in": "r²SCAN+U (U = 2.5 eV on Fe and 1 eV on V)", "starting_structure": "a calculated one from the Materials Project"}, "ground_state": {"method": "r²SCAN+U", "program": "dft", "energy_above_hull_meV_per_atom": 31, "magnetic_order": "antiferromagnetic"}, "notes_on_the_results": {"notes": ["The remaining notes are on the crystal's structure and ground state.", "The lowest calculated mixture of competing phases rests on the fitted energy of Fe, with which that metal's compounds are usually off by 0.1 eV for each of its atoms, and seldom by over 0.3. Alloys and other metal-rich compounds of Fe are left out in r²SCAN+U, and one of them might lower the mixture."]}, "run_times": {"this_property": ["HSE06 single point (64 atoms, 3×3×3 k-mesh, spin-polarised): 60 min on 16 vCPUs (Intel Xeon).", "HSE06 DFPT permittivity and Born charges with their ground state (64 atoms, 3×3×3 k-mesh, further k-points of its own for the field's response, spin-polarised): 37 min on 32 vCPUs (Intel Xeon).", "Together these used 36 vCPU-hours."]}}